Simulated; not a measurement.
{"formula": "Ag6InO8(NO3)", "space_group": "Fmm2", "property": "electric field gradients and quadrupole couplings", "method": {"name": "r²SCAN", "program": "dft", "known_error": "In our tests on 74 crystals, none a known magnet or with a U, 83 quadrupole couplings lay typically 10% from the measured ones, but small ones can be far off, and in four salts with nearly degenerate d orbitals Fe's Mössbauer splittings were mostly 1.6 to 3 times too large."}, "notes": ["The gradients are for atoms at rest. Vzz is the tensor's principal value of largest size. A coupling is the size of eQVzz/h, for the isotope's tabulated quadrupole moment Q (Stone, IAEA, INDC(NDS)-0833, 2021). A site's number counts its element's sites in the structure's order.", "Spin–orbit coupling is left out, which can move the gradients at and beside In. In our tests it moved some heavy elements' by next to nothing, and Bi's in Bi₂Se₃ by over half.", "The gradients are those of the magnetic state, whose order, uneven filling of the orbitals or slight distortion can give a site a gradient or an asymmetry that the structure's symmetry forbids. Where it makes a site's atoms differ, the largest is given. An NQR line leaves out the hyperfine field of that order, which would split it.", "The remaining notes are on the crystal's structure and ground state.", "Without a U, r²SCAN can turn an insulating oxide or halide with moments into a metal.", "r²SCAN can give a metal moments that are too large, or that the real one lacks, and can choose the wrong order."], "caution": "Some of these results are doubtful; see the notes after them.", "values": {"sites": {"Ag1": {"Vzz_1e21_V_per_m2": -3.29, "asymmetry": 0.02}, "Ag2": {"Vzz_1e21_V_per_m2": 4.19, "asymmetry": 0.67}, "Ag3": {"Vzz_1e21_V_per_m2": -3.92, "asymmetry": 0.45}, "In": {"Vzz_1e21_V_per_m2": -0.39, "asymmetry": 0.22, "Vzz_axis": "along a", "isotope": "115In", "quadrupole_coupling_size_MHz": 7.29, "highest_NQR_line_MHz": 1.21}, "N": {"Vzz_1e21_V_per_m2": -1.04, "asymmetry": 0.15, "isotope": "14N", "quadrupole_coupling_size_MHz": 0.514, "highest_NQR_line_MHz": 0.405}, "O1": {"Vzz_1e21_V_per_m2": 21.0, "asymmetry": 0.87, "isotope": "17O", "quadrupole_coupling_size_MHz": 13.0, "highest_NQR_line_MHz": 3.51}, "O2": {"Vzz_1e21_V_per_m2": 21.2, "asymmetry": 0.92, "isotope": "17O", "quadrupole_coupling_size_MHz": 13.1, "highest_NQR_line_MHz": 3.51}, "O3": {"Vzz_1e21_V_per_m2": -7.54, "asymmetry": 0.48, "isotope": "17O", "quadrupole_coupling_size_MHz": 4.67, "highest_NQR_line_MHz": 1.34}, "O4": {"Vzz_1e21_V_per_m2": -7.45, "asymmetry": 0.38, "isotope": "17O", "quadrupole_coupling_size_MHz": 4.61, "highest_NQR_line_MHz": 1.35}}}, "structure": {"cell": {"a": 9.546, "b": 10.032, "c": 10.116}, "sites": [["Ag", "8b", 0.25, 0.25, 0], ["Ag", "8c", 0, 0.2459, 0.2449], ["Ag", "8d", 0.2463, 0, 0.7521], ["In", "4a", 0, 0, 0.4985], ["N", "4a", 0, 0, 0.0165], ["O", "4a", 0, 0, 0.1407], ["O", "8c", 0, 0.1084, 0.9559], ["O", "16e", 0.1406, 0.1344, 0.6333], ["O", "16e", 0.1421, 0.1345, 0.3661]], "relaxed_in": "r²SCAN", "starting_structure": "a guess, made by putting other elements into another crystal's structure, and relaxing or resizing it with learned potentials"}, "ground_state": {"method": "r²SCAN", "program": "dft", "energy_above_hull_meV_per_atom": 0, "magnetic_order": "antiferromagnetic"}, "notes_on_the_results": {"notes": ["By Löwdin's projections, In's p orbital along the axis of Vzz holds 0.41 electrons, and the two across it 0.40 each on average. These counts move charge from anions to cations, so they compare only between sites with like neighbours, and to about 0.03 electron. In our tests an imbalance of under 0.2 electron followed the gradient poorly.", "At Ag1, Ag2, Ag3, N, O1, O2, O3 and O4, a coarser mesh of k-points may change the gradient by up to a quarter, or by 0.04 × 10²¹ V/m² where it is small.", "Where the asymmetry is near 1, Vzz's sign and axis say little."]}, "run_times": {"this_property": ["r²SCAN single point with electric field gradients, 2 runs (19 atoms, spin-polarised): 2.3 min (7×7×7 k-mesh) and 4.0 min (9×9×9 k-mesh) on 16 vCPUs (AMD EPYC).", "r²SCAN single point (19 atoms, 7×7×7 k-mesh, spin-polarised): 2.4 min on 16 vCPUs (AMD EPYC).", "Together these used 2.3 vCPU-hours."]}}